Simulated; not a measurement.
{"series": "Rh(PF3)* → Rh* + PF3* on RhAl(110)", "what_changes": "the layer that covers the face", "about": "These values are gathered from the members' own records, and the series may have further members that aren't given here. A pair of members is compared in the methods that have both. The methods disagree on it if two put it in opposite orders, each by more than any stated margin, and it's otherwise too close to tell if one is within that margin. Signs are counted likewise. A percentage is null where the mean size is within the margin. Agreement between methods doesn't show that they're right.", "quantities": [{"quantity": "the top above the reactants, in eV", "methods_and_checks": ["Plane-wave PAW DFT. rev-vdW-DF2 made the structures and vibrations, from starts that learned potentials proposed, and r²SCAN+rVV10, optB88-vdW and RPBE are single points on those structures. optB88-vdW is close kin to rev-vdW-DF2, so their agreement shows little. RPBE has no dispersion, so it binds large fragments too weakly, to the slab and to each other. A star marks what is adsorbed. Energies are electronic, with no zero-point energy unless they say so. PET-MAD ran with D3 dispersion. A covered cell keeps its whole layer, and no barrier to getting through that is counted. Against 15 barriers of small molecules on Ru, Rh, Ir and NiAl, derived from measurements (three are those of functionals that match molecular beams, one of them RPBE), the mean absolute error was 0.41 eV (46% of the mean size) in rev-vdW-DF2, 0.50 (55%) in r²SCAN+rVV10, 0.35 (39%) in optB88-vdW and 0.16 (18%) in RPBE. On average rev-vdW-DF2 put the 7 from the gas 0.56 eV (77%) too low, the 5 splittings on the surface 0.29 eV (31%) too low and the 3 recombinations 0.28 eV (22%) too high. In rev-vdW-DF2, 29 differences between them of over 0.2 eV (0.87 on average) were 58% off, and 86% had the right sign. So rev-vdW-DF2 missed our pass mark (0.2 eV and 25%, with differences under 50% off and 85% right in sign). RPBE met it. Trends between faces are barely tested. No measured case had a halogen, a precursor or a large ligand, or was on Mo or a silicide. That check is of clean faces. Among spectators only two values were checked, water's binding among O on Ru and CO's barrier to burning among O on Rh (with 0.44 of a layer, against the measured 0.5), and the mean absolute error was 0.18 eV (20% of the mean size) in rev-vdW-DF2, 0.33 (37%) in r²SCAN+rVV10, 0.18 (21%) in optB88-vdW and 0.27 (30%) in RPBE. These are too few for a pass."], "members": [{"member": "none", "rev-vdW-DF2": 1.03, "optB88-vdW": 1.04, "RPBE": 1.08}, {"member": "Al(CH3)*, 4 in the cell, or 4.0 a nm²", "rev-vdW-DF2": 0.93, "r²SCAN+rVV10": 1.01, "optB88-vdW": 0.96, "RPBE": 1.08}, {"member": "P*, 8 in the cell, or 7.9 a nm²", "note": "Its own record lists doubts. ", "r²SCAN+rVV10": 1.08, "optB88-vdW": 0.93, "RPBE": 1.04}, {"member": "Al*, 12 in the cell, or 11.9 a nm²", "rev-vdW-DF2": 0.69, "r²SCAN+rVV10": 0.93, "optB88-vdW": 0.63, "RPBE": 0.62}]}]}